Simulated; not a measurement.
{"formula": "Bi3SbO7", "space_group": "C222_1", "property": "relaxed structure and formation energy", "method": {"name": "r²SCAN", "program": "dft", "known_error": "On oxides and halides in our tests, it missed measured formation enthalpies by 0.07 eV per atom and volumes by 1% on average. Its competing phases and elements may have used any of our builds. Put on one zero, their energies agreed within 0.13 meV per atom in nine of ten, but about one magnetic run in fifty ended in another state."}, "notes": ["A learned potential took the relaxation's first steps, and DFT finished it. No distortion of lower symmetry was looked for, except any that an order of spins or orbitals brings, so the crystal may be unstable against one.", "The values with spin–orbit coupling rest on a further run, with no atom moved. All the others leave it out. In our tests on four compounds of Pb, formation energies lay 0.12 eV per atom below measured enthalpies on average without the coupling, and 0.03 below with it.", "The hull is built from a list of measured and predicted phases of these elements, in the same method. Most of those were relaxed by a learned potential and then loosely by DFT, which in a few left the potential's cell as it was.", "Without spin–orbit coupling, which lowers free atoms of Tl, Pb, Bi and Po, the cohesive energy is too high.", "A label such as Bi1 counts that element's sites, in the structure's order.", "The formation energy is relative to rhombohedral Bi, rhombohedral Sb and O₂ molecules.", "With spin–orbit coupling a gap in r²SCAN is usually too narrow, so it needn't be nearer the real one than the gap without."], "values": {"formation_energy_eV_per_atom": -1.389, "energy_above_hull_meV_per_atom": 34, "cohesive_energy_eV_per_atom": 4.05, "band_gap_eV": 2.4, "gap_is_direct": false, "least_direct_gap_eV": 2.72, "density_g_per_cm3": 8.78, "volume_Å3_per_atom": 14.79, "magnetic_order": "none", "formation_energy_with_spin_orbit_eV_per_atom": -1.247, "band_gap_with_spin_orbit_eV": 2.07, "least_direct_gap_with_spin_orbit_eV": 2.19, "dimensions_of_bonding": 3, "is_polar": false, "nearest_neighbours_Å": {"Sb–O": 1.96, "Bi–O": 2.26}, "neighbours": {"Bi1": "6 O (2 at 2.41, 2 at 2.43 and 2 at 2.44 Å)", "Bi2": "7 O at 2.26 to 2.77 Å", "Sb": "6 O (2 at 1.96, 2 at 2.00 and 2 at 2.02 Å) [SbO₆ octahedron, angles 79 to 95°]", "O1": "4 Bi (2 at 2.37 and 2 at 2.41 Å)", "O2": "2 Sb at 2.00 Å (144° apart) and 2 Bi at 2.77 Å", "O3": "4 Bi (2 at 2.28 and 2 at 2.44 Å)", "O4": "1 Sb at 1.96 Å and 2 Bi at 2.26 and 2.58 Å", "O5": "1 Sb at 2.02 Å and 3 Bi (1 at 2.27, 1 at 2.43 and 1 at 2.65 Å)"}, "shortest_distances_of_other_pairs_Å": {"Bi–Sb": 3.61, "Bi–Bi": 3.72, "Sb–Sb": 3.81}, "lowest_mixture_of_other_formulas": [{"formula": "BiSbO4", "space_group": "C2/c", "share_of_atoms": 0.545, "formation_energy_eV_per_atom": -1.516, "structure_is_from": "the Materials Project"}, {"formula": "Bi2O3", "space_group": "P2_1/c", "share_of_atoms": 0.455, "formation_energy_eV_per_atom": -1.284, "structure_is_from": "the Materials Project"}], "energy_above_that_mixture_meV_per_atom": 21}, "measured": ["Measured on Bi3SbO7 (P-1): band gap 2.71 eV (powder, UV-vis diffuse reflectance).", "Measured on Bi3SbO7 (P-1): volume 14.88 Å³/atom (diffraction)."], "structure": {"cell": {"a": 7.796, "b": 10.951, "c": 7.624}, "sites": [["Bi", "4a", 0.0374, 0, 0], ["Bi", "8c", 0.2387, 0.2566, 0.755], ["Sb", "4a", 0.5005, 0, 0], ["O", "4b", 0, 0.1321, 0.25], ["O", "4b", 0, 0.5565, 0.25], ["O", "4b", 0, 0.8639, 0.25], ["O", "8c", 0.1698, 0.371, 0.0418], ["O", "8c", 0.199, 0.3847, 0.4636]], "relaxed_in": "r²SCAN", "before_relaxation": {"source": "a calculated one from the Alexandria database", "space_group": "C222_1", "cell": {"a": 7.868, "b": 11.016, "c": 7.712}, "sites": [["Bi", "4a", 0.0374, 0, 0], ["Bi", "8c", 0.2373, 0.26, 0.7564], ["Sb", "4a", 0.501, 0, 0], ["O", "4b", 0, 0.1304, 0.25], ["O", "4b", 0, 0.5589, 0.25], ["O", "4b", 0, 0.8622, 0.25], ["O", "8c", 0.1721, 0.3704, 0.0386], ["O", "8c", 0.1989, 0.3834, 0.4668]]}}, "notes_on_the_results": {"notes": ["Through its 6 O, Bi1 shares edges with 6 Bi and 1 Sb, and corners with 4 Bi (Bi–O–Bi 114 to 118°). Through its 7 O, Bi2 shares edges with 5 Bi and 2 Sb, and corners with 3 Bi and 2 Sb. Through its 6 O, Sb shares edges with 5 Bi, and corners with 4 Bi and 2 Sb (Sb–O–Sb 144°).", "The crystal lies 34 meV per atom above another structure of this formula, a measured one (COD 9009778) in space group P-1. That structure has a formation energy of −1.423 eV per atom and 15.0 Å³ per atom, and is listed with 22 atoms in its primitive cell. On its own mesh of k-points, that structure's gap is 2.9 eV in r²SCAN.", "No moments survive from a start with parallel spins.", "The band gap is indirect, from a point near k = (0, 0.22, 0) to the zone-boundary point k = (0, 1, 0). The least direct gap lies at a point near k = (0, 0.78, 0). Here k is in the reciprocal axes of the conventional cell.", "Without spin–orbit coupling, a wide gap in r²SCAN of an oxide of Bi is typically within about 10% of the measured edge of absorption."]}, "run_times": {"relaxation_and_ground_state": ["The learned potential PET-MAD, first guess at the structure, which DFT may not use (22 atoms): 15 s on 4 vCPUs (AMD EPYC).", "r²SCAN single point, 3 runs (22 atoms): from 14 s (3×3×3 k-mesh) to 38 s (128 k-points) on 4 vCPUs (AMD EPYC), summing to 86 s.", "r²SCAN relaxation (22 atoms, 36 k-points, 7 steps): 18 s on 16 vCPUs (AMD EPYC).", "r²SCAN single point with band energies, 2 runs (22 atoms, 36 k-points): 14 s (bands at 27 k-points) and 19 s (bands at 56 k-points) on 16 vCPUs (AMD EPYC).", "r²SCAN single point with band energies (22 atoms, 36 k-points, bands at 10 k-points): 24 s on 4 vCPUs (AMD EPYC).", "r²SCAN+SOC single point with band energies, 2 runs (22 atoms, 3×3×3 k-mesh): 23 s (with a search for the band edges over many further k-points) and 27 s (bands at 13 k-points) on 16 vCPUs (AMD EPYC).", "Together these used 35 vCPU-minutes."]}}